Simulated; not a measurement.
{"formula": "LaMn2AsN2", "space_group": "P2_1/m", "property": "electric field gradients and quadrupole couplings", "method": {"name": "r²SCAN", "program": "dft", "known_error": "In our tests on 74 crystals, none a known magnet or with a U, 83 quadrupole couplings lay typically 10% from the measured ones, but small ones can be far off, and in four salts with nearly degenerate d orbitals Fe's Mössbauer splittings were mostly 1.6 to 3 times too large."}, "notes": ["The gradients are for atoms at rest. Vzz is the tensor's principal value of largest size. A coupling is the size of eQVzz/h, for the isotope's tabulated quadrupole moment Q (Stone, IAEA, INDC(NDS)-0833, 2021). A site's number counts its element's sites in the structure's order.", "The gradients are those of the magnetic state, whose order, uneven filling of the orbitals or slight distortion can give a site a gradient or an asymmetry that the structure's symmetry forbids. Where it makes a site's atoms differ, the largest is given. An NQR line leaves out the hyperfine field of that order, which would split it.", "The remaining notes are on the crystal's structure and ground state.", "r²SCAN can give a metal moments that are too large, or that the real one lacks, and can choose the wrong order."], "caution": "Some of these results are doubtful; see the notes after them.", "structure": {"cell": {"a": 5.949, "b": 4.765, "c": 7.038, "beta": 109.92}, "sites": [["La", "2e", 0.1881, 0.25, 0.3637], ["Mn", "4f", 0.3761, 0.4999, 0.8184], ["As", "2e", 0.747, 0.25, 0.9343], ["N", "2e", 0.1418, 0.25, 0.6946], ["N", "2e", 0.597, 0.25, 0.3673]], "relaxed_in": "r²SCAN", "starting_structure": "a calculated one from the Alexandria database"}, "values": {"sites": {"La": {"Vzz_1e21_V_per_m2": 12.2, "asymmetry": 0.9, "isotope": "139La", "quadrupole_coupling_size_MHz": 60.6, "highest_NQR_line_MHz": 11.8}, "Mn": {"Vzz_1e21_V_per_m2": -4.35, "asymmetry": 0.98, "isotope": "55Mn", "quadrupole_coupling_size_MHz": 34.7, "highest_NQR_line_MHz": 9.2}, "As": {"Vzz_1e21_V_per_m2": 4.79, "asymmetry": 0.57, "Vzz_axis": "at 62° to its shortest bond (to Mn)", "isotope": "75As", "quadrupole_coupling_size_MHz": 36.0, "highest_NQR_line_MHz": 18.9}, "N1": {"Vzz_1e21_V_per_m2": -1.19, "asymmetry": 0.15, "isotope": "14N", "quadrupole_coupling_size_MHz": 0.587, "highest_NQR_line_MHz": 0.462}, "N2": {"Vzz_1e21_V_per_m2": -1.58, "asymmetry": 0.61, "isotope": "14N", "quadrupole_coupling_size_MHz": 0.782, "highest_NQR_line_MHz": 0.705}}}, "ground_state": {"method": "r²SCAN", "program": "dft", "energy_above_hull_meV_per_atom": 282, "magnetic_order": "antiferromagnetic", "kind_of_order_is_decided_in_this_method": false}, "notes_on_the_results": {"notes": ["By Löwdin's projections, As's p orbital along the axis of Vzz holds 1.21 electrons, and the two across it 1.27 each on average. These counts move charge from anions to cations, so they compare only between sites with like neighbours, and to about 0.03 electron. In our tests an imbalance of under 0.2 electron followed the gradient poorly.", "At La, Mn, N1 and N2, a coarser mesh of k-points may change the gradient by up to a quarter, or by 0.04 × 10²¹ V/m² where it is small.", "Where the asymmetry is near 1, Vzz's sign and axis say little.", "The remaining notes are on the crystal's structure and ground state.", "The magnetic order is undecided, since the lowest states are too close to rank with confidence.", "Against the structure on which the magnetic orders were first compared, the lowest one's relaxation shifts atoms by up to 0.06 Å.", "The ground state's bands, in r²SCAN, touch or overlap only slightly, and that functional can close a real gap."]}, "run_times": {"this_property": ["r²SCAN single point with electric field gradients, 2 runs (24 atoms, spin-polarised): 2.3 min (252 k-points) and 4.7 min (504 k-points) on 16 vCPUs (AMD EPYC).", "r²SCAN single point (24 atoms, 280 k-points, spin-polarised): 3.2 min on 16 vCPUs (AMD EPYC).", "Together these used 2.7 vCPU-hours."]}}